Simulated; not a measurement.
{"formula": "Ta2B", "space_group": "I4/mcm", "property": "relaxed structure and formation energy", "method": {"name": "r²SCAN", "program": "dft", "known_error": "On alloys and other crystals with few anions or none in our tests, it missed measured formation enthalpies by 0.05 eV per atom and volumes by 1.5% on average."}, "notes": ["A learned potential took the relaxation's first steps, and DFT finished it. No distortion of lower symmetry was looked for, except any that an order of spins or orbitals brings, so the crystal may be unstable against one.", "The values with spin–orbit coupling rest on a further run, with no atom moved. All the others leave it out.", "The hull is built from a list of measured and predicted phases of these elements, in the same method. Most of those were relaxed by a learned potential and then loosely by DFT, which in a few left the potential's cell as it was.", "In our tests the cohesive energies of 22 transition metals missed by 0.4 eV per atom on average, and a compound carries its elements' errors in proportion.", "The states at the Fermi level are averaged over about 0.1 eV.", "The formation energy is relative to bcc Ta and α-rhombohedral B.", "Our list of phases has no other structure of this formula, so none was compared."], "values": {"formation_energy_eV_per_atom": -0.587, "energy_above_hull_meV_per_atom": 33, "cohesive_energy_eV_per_atom": 7.95, "band_gap_eV": 0.0, "states_at_fermi_level_per_eV_per_atom": 0.44, "unenhanced_sommerfeld_coefficient_mJ_per_K2_per_mol_of_atoms": 1.03, "density_g_per_cm3": 15.19, "volume_Å3_per_atom": 13.58, "magnetic_order": "none", "formation_energy_with_spin_orbit_eV_per_atom": -0.593, "band_gap_with_spin_orbit_eV": 0.0, "states_at_fermi_level_with_spin_orbit_per_eV_per_atom": 0.44, "dimensions_of_bonding": 3, "is_polar": false, "nearest_neighbours_Å": {"B–B": 2.43, "Ta–B": 2.48}, "neighbours": {"Ta": "4 B at 2.48 Å and 11 Ta at 2.73 to 3.10 Å", "B": "2 B at 2.43 Å and 8 Ta at 2.48 Å"}, "lowest_mixture_of_other_formulas": [{"formula": "Ta3B2", "space_group": "P4/mbm", "share_of_atoms": 0.833, "formation_energy_eV_per_atom": -0.741, "structure_is_from": "the Materials Project"}, {"formula": "Ta", "space_group": "P-42_1m", "share_of_atoms": 0.167, "formation_energy_eV_per_atom": -0.01, "lies_below_the_elements_reference": true, "structure_is_from": "the Materials Project"}], "energy_above_that_mixture_meV_per_atom": 33}, "measured": ["Measured at an unlisted temperature: a = 5.783 Å and c = 4.866 Å (Havinga et al., Journal of the Less Common Metals, 1972; COD 1511330). The relaxed volume is 0.1% larger. In the measured cell, the relaxed fractional coordinates put every atom within 0.01 Å of its measured place.", "Measured: Sommerfeld coefficient 1.92 mJ/(K²·mol of atoms) (traces of γ-TaB).", "Measured: band gap 0 eV (C16 (Al2Cu type), a metal, no gap).", "Measured: density 15.16 g/cm³ (X-ray).", "Measured: density 15.18 g/cm³ (C16, tetragonal, calculated from the unit cell).", "Measured: volume 13.56 Å³/atom (diffraction)."], "structure": {"cell": {"a": 5.789, "c": 4.862}, "sites": [["Ta", "8h", 0.1667, 0.6667, 0], ["B", "4a", 0, 0, 0.25]], "relaxed_in": "r²SCAN", "before_relaxation": {"source": "a measured one from the Crystallography Open Database", "space_group": "I4/mcm", "cell": {"a": 5.783, "c": 4.866}, "sites": [["Ta", "8h", 0.1661, 0.6661, 0], ["B", "4a", 0, 0, 0.25]]}}, "notes_on_the_results": {"notes": ["The relaxed crystal is itself among the listed phases, one from the Materials Project, and the Materials Project or the COD lists a sample in its space group.", "No lower state came from starting with parallel spins."]}, "run_times": {"relaxation_and_ground_state": ["r²SCAN single point, 5 runs (6 atoms): from 3 s (360 k-points, light settings) to 10 s (360 k-points, spin-polarised, light settings) on 4 vCPUs (AMD EPYC), summing to 27 s.", "r²SCAN relaxation (6 atoms, 8×8×8 k-mesh, 4 steps): 12 s on 4 vCPUs (AMD EPYC).", "r²SCAN single point with band energies (6 atoms, 8×8×8 k-mesh, bands at 248 k-points): 8 s on 4 vCPUs (AMD EPYC).", "r²SCAN single point with density of states (6 atoms, 6×6×6 k-mesh, 12×12×12 k-mesh for the density of states): 4 s on 4 vCPUs (Intel Xeon 6975P-C).", "r²SCAN+SOC single point with density of states (6 atoms, 6×6×6 k-mesh, 12×12×12 k-mesh for the density of states): 10 s on 16 vCPUs (AMD EPYC).", "Together these used 6.1 vCPU-minutes."]}}